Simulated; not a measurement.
{"formula": "Mo5Ge3", "space_group": "P6_3/mcm", "property": "relaxed structure and ground state", "method": {"name": "r²SCAN+rVV10", "program": "dft", "in_general": "The crystal is relaxed with density functional theory in a plane-wave PAW code, using r²SCAN+rVV10, with spin. That is r²SCAN, a meta-GGA functional, with the nonlocal rVV10 term for dispersion forces. DFT starts from a learned potential's guess (PET-MAD or PET-OMat) where that lies near the starting structure, and from the starting structure too where the guess goes far. A few collinear magnetic orders are tried wherever a moment survives, and the relaxation keeps the starting symmetry unless such an order lowers it. All this is at 0 K, for perfectly ordered crystals, without zero-point energy, spin–orbit coupling or a Hubbard U."}, "structure": {"cell": {"a": 7.397, "c": 5.099}, "sites": [["Mo", "4d", "1/3", "2/3", 0], ["Mo", "6g", 0.232, 0, 0.25], ["Ge", "6g", 0.6058, 0, 0.25]], "relaxed_in": "r²SCAN+rVV10", "starting_structure": "a calculated one from the Materials Project", "before_relaxation": {"space_group": "P6_3/mcm", "cell": {"a": 7.478, "c": 5.129}, "sites": [["Mo", "4d", "1/3", "2/3", 0], ["Mo", "6g", 0.2328, 0, 0.25], ["Ge", "6g", 0.6074, 0, 0.25]]}}, "values": {"volume_Å3_per_atom": 15.1, "density_g_per_cm3": 9.59, "formation_energy_eV_per_atom": -0.016, "cohesive_energy_eV_per_atom": 5.29, "band_gap_eV": 0.0, "magnetic_order": "antiferromagnetic", "net_spin_moment_μB_per_formula_unit": 0.0, "largest_atomic_spin_moment_μB": 0.18}, "notes_on_the_results": {"notes": ["Relaxed Mo₅Ge₃: space group P6_3/mcm, 16 atoms in the primitive cell, 15.10 Å³ per atom, 9.59 g/cm³", "Neighbours: Mo1 has 8 Mo (2 at 2.55 and 6 at 3.18 Å) and 6 Ge at 2.61 Å. Mo2 has 5 Ge (2 at 2.54, 1 at 2.76 and 2 at 2.82 Å) and 10 Mo (2 at 2.97, 4 at 3.07 and 4 at 3.18 Å). Ge has 9 Mo at 2.54 to 2.82 Å and 2 Ge at 2.99 Å.", "Formation energy: −0.016 eV per atom, from bcc Mo (space group Im-3m) and Ge (space group Fd-3m).", "Magnetism: undecided, since the lowest states are too close to rank with confidence. One has a net moment of 0.5 μB per formula unit, and the results here are for another, which is antiferromagnetic, with no net moment. Spins are parallel out to 4.28 Å, and opposed in 2/3 of the Mo2–Mo2 pairs at 4.71 Å and in 2/3 at 5.05 Å. The spins form (100) layers 1.5 to 3.4 Å apart, three up and three down. The moments within atomic spheres, whose radii are about 0.4 of each atom's shortest bond and so grow with it, are Mo2 ±0.18 and ±0.09 μB. DFT often gives a metal weak moments that the real one lacks, so these may not be real.", "This is the lowest state found from 11 collinear starts. On the structure relaxed from parallel spins, rougher runs with fewer k-points give the states these energies in meV per magnetic atom, by the share of Mo2–Mo2 pairs that are opposed: this order (2/3 at 4.71 Å), −0.3; parallel, 0; no moments, +1.8. With the full k-points, and relaxed only where that promised a gain, this state lies 0.4 meV per magnetic atom below parallel spins. Relaxing this order promised next to no gain, so its structure is the one to which the parallel start relaxed. The atoms that count as magnetic here are 3/5 of the Mo.", "Band gap (r²SCAN+rVV10): none, so it is a metal. The density of states at the Fermi level, averaged over about 0.1 eV, is 0.83 per eV per atom."]}, "run_times": {"this_calculation": ["The learned potential PET-MAD, first guess at the structure, which DFT may not use (16 atoms): 16 s on 4 vCPUs (Intel Xeon).", "r²SCAN+rVV10 single point, 2 runs (16 atoms): 12 s (175 k-points, light settings) and 13 s (45 k-points, spin-polarised) on 4 vCPUs.", "r²SCAN+rVV10 single point, 17 runs: from 5 s (16 atoms, 175 k-points, spin-polarised, light settings) to 80 s (32 atoms, 240 k-points, spin-polarised) on 16 vCPUs, summing to 7.8 min.", "r²SCAN+rVV10 relaxation (16 atoms, 200 k-points, spin-polarised, 4 steps): 13 s on 16 vCPUs (AMD EPYC).", "r²SCAN+rVV10 single point with band energies (32 atoms, 240 k-points, bands at 110 k-points, spin-polarised): 3.8 min on 16 vCPUs (Intel Xeon).", "Together these used 3.2 vCPU-hours."]}}